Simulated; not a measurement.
{"formula": "TiRuSb", "space_group": "Pnma", "property": "relaxed structure and formation energy", "method": {"name": "r²SCAN", "program": "dft", "known_error": "On compounds other than oxides and halides in our tests, it missed measured formation enthalpies by 0.06 eV per atom and volumes by 1.6% on average. Its competing phases and elements may have used any of our builds. Put on one zero, their energies agreed within 0.13 meV per atom in nine of ten, but about one magnetic run in fifty ended in another state."}, "notes": ["The values with spin–orbit coupling rest on a further run, with no atom moved. All the others leave it out.", "The hull is built from a list of measured and predicted phases of these elements, in the same method. Most of those were relaxed by a learned potential and then loosely by DFT, which in a few left the potential's cell as it was.", "In our tests the cohesive energies of 22 transition metals missed by 0.4 eV per atom on average, and a compound carries its elements' errors in proportion.", "The states at the Fermi level are averaged over about 0.1 eV.", "The formation energy is relative to ω-Ti (lower in r²SCAN than its usual form), hcp Ru and rhombohedral Sb."], "structure": {"cell": {"a": 6.659, "b": 4.165, "c": 7.67}, "sites": [["Ti", "4c", 0.0246, 0.25, 0.2317], ["Ru", "4c", 0.1225, 0.25, 0.5789], ["Sb", "4c", 0.2321, 0.25, 0.9066]], "relaxed_in": "r²SCAN", "before_relaxation": {"source": "a guess, made by putting other elements into a known structure and scaling its cell", "space_group": "Pnma", "cell": {"a": 6.756, "b": 4.235, "c": 7.366}, "sites": [["Ti", "4c", 0.0039, 0.25, 0.2055], ["Ru", "4c", 0.1443, 0.25, 0.5623], ["Sb", "4c", 0.2704, 0.25, 0.8911]]}}, "values": {"formation_energy_eV_per_atom": -0.449, "energy_above_hull_meV_per_atom": 179, "cohesive_energy_eV_per_atom": 4.96, "band_gap_eV": 0.0, "states_at_fermi_level_per_eV_per_atom": 0.66, "unenhanced_sommerfeld_coefficient_mJ_per_K2_per_mol_of_atoms": 1.55, "density_g_per_cm3": 8.45, "volume_Å3_per_atom": 17.73, "magnetic_order": "none", "formation_energy_with_spin_orbit_eV_per_atom": -0.446, "band_gap_with_spin_orbit_eV": 0.0, "states_at_fermi_level_with_spin_orbit_per_eV_per_atom": 0.66, "dimensions_of_bonding": 3, "is_polar": false, "nearest_neighbours_Å": {"Ru–Sb": 2.6, "Ti–Ru": 2.72}, "neighbours": {"Ti": "5 Ru (2 at 2.72, 1 at 2.74 and 2 at 3.35 Å), 5 Sb (1 at 2.85, 2 at 2.90 and 2 at 2.96 Å) and 2 Ti at 3.34 Å", "Ru": "4 Sb (1 at 2.60, 1 at 2.62 and 2 at 2.65 Å), 5 Ti (2 at 2.72, 1 at 2.74 and 2 at 3.35 Å) and 2 Ru at 2.91 Å", "Sb": "4 Ru (1 at 2.60, 1 at 2.62 and 2 at 2.65 Å) and 5 Ti (1 at 2.85, 2 at 2.90 and 2 at 2.96 Å)"}, "shortest_distances_of_other_pairs_Å": {"Sb–Sb": 3.99}, "lowest_mixture_of_other_formulas": [{"formula": "Ti2Ru3Sb2", "space_group": "R3m", "share_of_atoms": 0.778, "formation_energy_eV_per_atom": -0.645, "structure_is_from": "OQMD"}, {"formula": "TiSb", "space_group": "P6_3/mmc", "share_of_atoms": 0.222, "formation_energy_eV_per_atom": -0.567, "structure_is_from": "the Materials Project"}], "energy_above_that_mixture_meV_per_atom": 179}, "notes_on_the_results": {"notes": ["DFT reaches this structure both by itself and after a learned potential has taken the relaxation's first steps. No distortion of lower symmetry was looked for, except any that an order of spins or orbitals brings, so the crystal may be unstable against one.", "Another structure of this formula, one from the Materials Project in space group F-43m, lies 87 meV per atom below the crystal. That structure has a formation energy of −0.536 eV per atom and 19.1 Å³ per atom, and is listed with 3 atoms in its primitive cell. On its own mesh of k-points, that structure's gap is zero in r²SCAN (a full calculation may find another magnetic order, and a gap that differs by about 1 eV). The Materials Project or the COD lists a sample in that space group.", "No lower state came from starting with parallel or opposed spins."]}, "run_times": {"relaxation_and_ground_state": ["The learned potential PET-MAD, first guess at the structure, which DFT may not use (12 atoms): 10 s on 4 vCPUs (Intel Xeon).", "r²SCAN single point, 9 runs (12 atoms): from 14 s (192 k-points, light settings) to 40 s (168 k-points, spin-polarised, light settings) on 4 vCPUs (AMD EPYC), summing to 3.7 min.", "r²SCAN single point, 4 runs: from 10 s (12 atoms, 168 k-points, spin-polarised, light settings) to 41 s (24 atoms, 96 k-points, spin-polarised, light settings) on 16 vCPUs (AMD EPYC), summing to 94 s.", "r²SCAN relaxation (12 atoms, 200 k-points, 6 steps): 15 s on 16 vCPUs (AMD EPYC).", "r²SCAN relaxation (12 atoms, 72 k-points, 7 steps): 16 s on 4 vCPUs (AMD EPYC).", "r²SCAN single point with band energies (12 atoms, 224 k-points, bands at 198 k-points): 15 s on 16 vCPUs (AMD EPYC).", "r²SCAN single point with density of states (12 atoms, 108 k-points, 864-point k-mesh for the density of states): 14 s on 16 vCPUs (AMD EPYC).", "r²SCAN+SOC single point with density of states (12 atoms, 108 k-points, 864-point k-mesh for the density of states): 38 s on 16 vCPUs (AMD EPYC).", "Together these used 63 vCPU-minutes."]}}